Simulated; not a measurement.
{"formula": "ScMg", "space_group": "Pm-3m", "property": "electron–phonon coupling and superconductivity", "method": {"name": "An attempt at harmonic phonons and their coupling to the electrons by linear response in r²SCAN, without spin–orbit coupling, and then at the isotropic Eliashberg equations, with an assumed μ* of 0.13, the conventional value (arXiv:cond-mat/9604124), which we take at the phonons' root mean square energy", "program": "dft", "known_error": "In our tests on 39 superconductors it gave 0.3 to 5.5 times the measured transition temperature, and typically 1.3 times, on 20 its λ was typically 1.5 times the value inferred from experiment, and a few metals that hardly superconduct, or don't, got transitions of up to 12 K."}, "notes": ["The DFT code relaxed the crystal again in r²SCAN, where its volume is the same. Linear response gave its harmonic phonons and their coupling to the electrons, on a mesh that stands for a supercell 15 Å wide. The electrons' smearing of 0.4 eV, with which the phonons were calculated, can hide a weak charge-density wave. For the sums over the Fermi surface, the phonons and their coupling were interpolated onto a much denser mesh."], "caution": "Some of these results are doubtful; see the notes after them.", "structure": {"cell": {"a": 3.598}, "sites": [["Sc", "1a", 0, 0, 0], ["Mg", "1b", 0.5, 0.5, 0.5]], "relaxed_in": "r²SCAN", "starting_structure": "a calculated one from the Materials Project"}, "values": {"electron_phonon_coupling_lambda": null, "superconducting_temperature_K": null}, "ground_state": {"method": "r²SCAN", "program": "dft", "energy_above_hull_meV_per_atom": 0, "magnetic_order": "antiferromagnetic", "kind_of_order_is_decided_in_this_method": false}, "notes_on_the_results": {"notes": ["No value is given. The ground state has moments, which a run in PBEsol didn't keep, and this calculation is of the crystal without them.", "The run's numbers follow all the same. They may be far off.", "Coupling: λ = 0.31, with 1.35 states per eV per atom at r²SCAN's Fermi level. The density of states is averaged over much less than 0.1 eV, and a mean over that range differs from it. The phonons that couple have a logarithmic mean of 17.2 meV and a root mean square of 21.0 meV, so λ⟨ω²⟩ = 138 meV². That product goes inversely as the mass of the atoms that move, so it weighs light atoms most, and compares the strength of scattering only between crystals of like masses. The highest phonon is 33.4 meV.", "Phonons under 16.2 meV give half of λ. By wavevector, the 41% of the zone that couples most strongly gives half. The three lowest of the 6 branches give 65%. By the atoms that move, Sc gives 0.18 and Mg gives 0.13.", "Transition: the isotropic Eliashberg equations give none down to 0.1 K with an assumed repulsion of μ* = 0.13, and 0.12 K with 0.10.", "The coupling makes the electrons 1 + λ = 1.31 times as heavy, and with that their heat capacity over the temperature is γ = 8.32 mJ/(mol K²) per formula unit. The bands alone give a plasma energy of E = 4.5 eV and a Fermi speed of v = 0.37 × 10⁶ m/s, in the mean over directions. With no isotropic transition, no gap, penetration depth or coherence length is given.", "With an eighth of the points on the mesh for the Fermi surface, λ comes out 9% lower. That is usually mostly the coarser mesh's own error, and no error bar. The full mesh's density of states is within 3% of the converged one. The phonons' own mesh wasn't refined. At q = (0.5, 0, 0) and q = (0.5, 0.5, 0) in the reciprocal axes of the cell that is given, where a distortion would double the primitive cell, the phonons are merely interpolated, so an instability there could be missed.", "The Fermi level lies on a narrow peak, where the density of states is 29% above its mean over about 0.2 eV either way. The smeared phonons don't feel that peak, and scattering would wash it out, so λ may be too high.", "The remaining notes are on the crystal's structure and ground state.", "The magnetic order is undecided, since the lowest states are too close to rank with confidence. DFT often gives a metal weak moments that the real one lacks, so this one's may not be real.", "In its magnetic order, a distortion strains the crystal by up to 0.8%, which is averaged out in the structure that is given."]}, "run_times": {"this_property": ["r²SCAN single point (2 atoms, 256 k-points): 4 s on 4 vCPUs (AMD EPYC).", "r²SCAN relaxation, 2 runs (2 atoms, 2 steps): 7 s (4,394 k-points) and 8 s (2,048 k-points) on 4 vCPUs (AMD EPYC).", "r²SCAN DFPT electron–phonon coupling with its ground state, Boltzmann resistivity and Eliashberg equations (2 atoms, 1,458 k-points, 54-point q-mesh, 27,648-point fine k- and q-mesh): 11 min on 16 vCPUs (AMD EPYC).", "Together these used 3.0 vCPU-hours."]}}